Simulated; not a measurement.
{"formula": "Zr2AgIn5", "space_group": "Pbam", "property": "electric field gradients and quadrupole couplings", "method": {"name": "r²SCAN", "program": "dft", "known_error": "In our tests on 74 crystals, 83 quadrupole couplings of various elements lay typically 10% from the measured ones, and within 25% four times in five, though small ones can be far off."}, "notes": ["The gradients are for atoms at rest. Vzz is the tensor's principal value of largest size. A coupling is the size of eQVzz/h, for the isotope's tabulated quadrupole moment Q (Stone, IAEA, INDC(NDS)-0833, 2021). A site's number counts its element's sites in the structure's order.", "Spin–orbit coupling is left out, which can move the gradients at and beside In. In our tests it moved some heavy elements' by next to nothing, and Bi's in Bi₂Se₃ by over half."], "caution": "Some of these results are doubtful; see the notes after them.", "structure": {"cell": {"a": 6.22, "b": 12.382, "c": 4.435}, "sites": [["Zr", "4g", 0.2259, 0.3677, 0], ["Ag", "2b", 0, 0, 0.5], ["In", "2d", 0, 0.5, 0.5], ["In", "4g", 0.2241, 0.1148, 0], ["In", "4h", 0.0168, 0.7576, 0.5]], "relaxed_in": "r²SCAN", "starting_structure": "a guess, made by putting other elements into another crystal's structure, and relaxing or resizing it with learned potentials"}, "values": {"sites": {"Zr": {"Vzz_1e21_V_per_m2": null}, "Ag": {"Vzz_1e21_V_per_m2": 5.15, "asymmetry": 0.08}, "In1": {"Vzz_1e21_V_per_m2": 14.6, "asymmetry": 0.07, "Vzz_axis": "at 87° to its shortest bond (to Zr)", "isotope": "115In", "quadrupole_coupling_size_MHz": 272, "highest_NQR_line_MHz": 45.4}, "In2": {"Vzz_1e21_V_per_m2": 12.7, "asymmetry": 0.07, "Vzz_axis": "along c", "isotope": "115In", "quadrupole_coupling_size_MHz": 238, "highest_NQR_line_MHz": 39.6}, "In3": {"Vzz_1e21_V_per_m2": 14.8, "asymmetry": 0.06, "Vzz_axis": "at 43° to its shortest bond (to Ag)", "isotope": "115In", "quadrupole_coupling_size_MHz": 276, "highest_NQR_line_MHz": 46.0}}}, "ground_state": {"method": "r²SCAN", "program": "dft", "energy_above_hull_meV_per_atom": 0, "magnetic_order": "none"}, "notes_on_the_results": {"notes": ["In 10²¹ V/m², Vzz comes out as −0.27 (asymmetry 0.98) at Zr. That isn't given as a value, since it changes much with the k-points.", "By Löwdin's projections, In1's p orbital along the axis of Vzz holds 0.61 electrons, and the two across it 0.80 each on average; In2's p orbital along the axis of Vzz holds 0.64 electrons, and the two across it 0.80 each on average; In3's p orbital along the axis of Vzz holds 0.60 electrons, and the two across it 0.79 each on average. These counts move charge from anions to cations, so they compare only between sites with like neighbours, and to about 0.03 electron. In our tests an imbalance of under 0.2 electron followed the gradient poorly.", "At Ag, a coarser mesh of k-points may change the gradient by up to a quarter, or by 0.04 × 10²¹ V/m² where it is small.", "Where the asymmetry is near 1, Vzz's sign and axis say little."]}, "run_times": {"this_property": ["r²SCAN single point with electric field gradients, 2 runs (16 atoms): 14 s (252 k-points) and 26 s (560 k-points) on 16 vCPUs (AMD EPYC).", "r²SCAN single point (16 atoms, 252 k-points): 20 s on 16 vCPUs (AMD EPYC).", "Together these used 16 vCPU-minutes."]}}